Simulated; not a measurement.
{"formula": "H3BO3", "space_group": "P3_2", "property": "effective masses", "method": {"name": "r²SCAN+rVV10 without spin–orbit coupling or phonons, as the bare bands' conductivity masses, averaged over each edge's carriers at 300 K", "program": "The DFT code and BoltzTraP2 26.3.1"}, "notes": ["A carrier's mass is the harmonic mean over directions.", "The distance to the next band is the least at one k-point, among the states within 0.1 eV of the edge.", "Coordinates of k are in the reciprocal axes of the conventional cell.", "The remaining notes are on the crystal's structure and ground state.", "In a crystal of molecules, the gap in r²SCAN+rVV10 was typically 35 to 45% narrower than by G₀W₀ in our tests."], "caution": "Some of these results are doubtful; see the notes after them.", "values": {"electron_mass_mₑ": 0.58, "electron_masses_by_direction_mₑ": {"in the ab plane": 0.6, "along c": 0.54}, "electron_density_of_states_mass_mₑ": 0.57, "effective_density_of_conduction_states_at_300_K_per_cm3": 1.1e+19, "conduction_bottom_at": "Γ", "distance_to_the_next_conduction_band_eV": 1.68, "hole_mass_mₑ": 12, "hole_masses_by_direction_mₑ": {"in the ab plane": 16, "along c": 7.5}, "hole_density_of_states_mass_mₑ": 20, "effective_density_of_valence_states_at_300_K_per_cm3": 2.2e+21, "valence_top_at": "near k = (0.19, 0.04, 0.07)", "distance_to_the_next_valence_band_eV": 0.0}, "structure": {"cell": {"a": 6.956, "c": 8.729}, "sites": [["H", "3a", 0.0203, 0.1598, 0.0115], ["H", "3a", 0.1182, 0.7196, 0.6667], ["H", "3a", 0.1884, 0.428, 0.6778], ["H", "3a", 0.4066, 0.0793, 0.6815], ["H", "3a", 0.382, 0.2299, 1.0025], ["H", "3a", 0.4999, 0.0516, 0.3465], ["B", "3a", 0.1453, 0.1234, 0.6868], ["B", "3a", 0.5422, 0.3561, 0.3307], ["O", "3a", 0.0052, 0.2482, 0.354], ["O", "3a", 0.0399, 0.5561, 0.6577], ["O", "3a", 0.0763, 0.7267, 0.0218], ["O", "3a", 0.106, 0.0814, 0.0159], ["O", "3a", 0.4146, 0.1297, 0.337], ["O", "3a", 0.5461, 0.3148, -0.0005]], "relaxed_in": "r²SCAN+rVV10", "starting_structure": "a measured one from the Crystallography Open Database"}, "ground_state": {"method": "r²SCAN+rVV10", "program": "dft", "energy_above_hull_meV_per_atom": 0, "magnetic_order": "none"}, "notes_on_the_results": {"notes": ["The valence band comes within 0.02 eV of its top at Γ too.", "The remaining notes are on the crystal's structure and ground state.", "Its volume ends 11% smaller and its cell's c ends 9% shorter than in the measured structure from which it began. The calculation leaves out thermal and zero-point expansion."], "on_the_method": {"known_error": "We have no test on crystals of molecules or on bands as narrow as its holes', whose masses depend strongly on the functional, and whose real carriers often hop as small polarons."}}, "run_times": {"this_property": ["r²SCAN+rVV10 single point with band energies, 5 runs (42 atoms, 24 k-points): from 11 s (bands at 30 k-points) to 62 s (bands at 320 k-points) on 16 vCPUs (Intel Xeon), summing to 3.3 min.", "r²SCAN+rVV10 single point with band energies (42 atoms, 24 k-points, bands at 1 k-point): 15 s on 4 vCPUs (Intel Xeon).", "BoltzTraP2, band interpolation and Boltzmann transport (42 atoms, 11 bands, 387 irreducible k-points): 4 s on 4 vCPUs (AMD EPYC).", "Together these used 54 vCPU-minutes."]}}